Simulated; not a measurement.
{"formula": "CaSi", "space_group": "Cmcm", "property": "vacancy", "of": {"defect": "Si vacancy", "charge": 0}, "method": {"name": "r²SCAN supercell, relaxed in a fixed cell", "program": "dft", "known_error": "In 25 pure metals the vacancy's energy was 0.3 eV from the measured one on average and up to 1.1 eV off; no alloy or metallic compound was checked, and of magnetic compounds only two oxides, whose O vacancies were 0.3 and 0.9 eV too high."}, "notes": ["It is in a supercell of 48 atoms that repeats every 10.7 Å.", "Its cell was run without spin, so no moment was looked for.", "In the compound the chemical potential of Si is at most its element's, and wherever it is lower, the vacancy costs less by as much."], "values": {"formation_energy_with_its_atom_put_in_its_element_eV": 1.91, "the_same_with_no_atom_moved_eV": 2.09, "element_as": "Si (space group Fd-3m)", "change_of_net_moment_muB": null}, "structure": {"cell": {"a": 4.546, "b": 10.69, "c": 3.902}, "sites": [["Ca", "4c", 0, 0.1383, 0.25], ["Si", "4c", 0, 0.4313, 0.25]], "relaxed_in": "r²SCAN", "starting_structure": "a measured one from the Crystallography Open Database"}, "ground_state": {"method": "r²SCAN", "program": "dft", "energy_above_hull_meV_per_atom": 0, "magnetic_order": "none"}, "notes_on_the_results": {"notes": ["Relaxing moves the nearest atoms: 2 Si by 0.03 Å inwards.", "A learned potential (PET-OMat) gave DFT its first guess, and found no other low minimum by pushing the atoms around this vacancy."]}, "run_times": {"this_property": ["The learned potential PET-OMat, relaxations of a supercell with a vacancy (47 atoms, 1 defect position): 22 s on 16 vCPUs (Intel Xeon).", "r²SCAN relaxation in a fixed cell, 2 runs (16 k-points, 4 steps): 21 s (48 atoms) and 24 s (47 atoms) on 16 vCPUs (AMD EPYC).", "r²SCAN single point, 3 runs: from 3 s (4 atoms, 192 k-points) to 38 s (47 atoms, 16 k-points) on 4 vCPUs, summing to 54 s.", "r²SCAN single point (47 atoms, 144 k-points): 62 s on 16 vCPUs (AMD EPYC).", "Together these used 38 vCPU-minutes.", "Its runs, timed or not, include those on the perfect crystal, but not any shared ones behind its element's energy."]}}